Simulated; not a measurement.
{"formula": "RhTeCl", "space_group": "C2/m", "property": "Seebeck coefficient against doping and temperature", "of": {"carriers": "electrons"}, "method": {"name": "Boltzmann equation at a constant relaxation time, on r²SCAN's bands with spin–orbit coupling and without rVV10", "program": "The DFT code and BoltzTraP2 26.3.1", "known_error": "In our tests on 18 doped crystals with gaps under 1 eV in r²SCAN, it missed 76 measured coefficients by 24 μV/K in the median, and nine in ten by under 100."}, "notes": ["BoltzTraP2 interpolated the bands from 612 k-points that symmetry leaves distinct, and misses further points near the edges by about 1 meV.", "Each mass is that of one parabolic band with as many electrons and the same conductivity or Seebeck coefficient. Those are of the electrons alone, and count the undoped crystal's own among them.", "The values without an axis are for grains of all orientations side by side. In so low a symmetry the axes are the conductivity's principal ones, which are found anew at each doping and temperature.", "While one sign of carrier conducts, the coefficient depends on how the relaxation time changes with energy, and not on its length. The second set of values has scattering in proportion to the density of states, which in doped crystals missed measurements by more, nearly always falling short, and sometimes had the wrong sign.", "Doping only moves the Fermi level in the static crystal's bands, which is crude at 10²¹ per cm³. Phonon drag and polarons are left out, and whether the crystal can be so doped or so heated isn't calculated."], "caution": "Some of these results are doubtful; see the notes after them.", "structure": {"cell": {"a": 13.031, "b": 3.665, "c": 6.661, "beta": 118.63}, "sites": [["Rh", "4i", 0.2485, 0, 0.2532], ["Te", "4i", 0.3664, 0, 0.0348], ["Cl", "4i", 0.1316, 0, 0.464]], "relaxed_in": "r²SCAN+rVV10", "starting_structure": "a calculated one from the Materials Project"}, "values": {"net_doping_per_cm3": [1e+18, 1e+19, 1e+20, 1e+21], "seebeck_coefficient_microvolt_per_K": {"300 K": [-586, -389, -205, -83], "600 K": [-697, -501, -307, -136], "900 K": [-391, -532, -358, -171]}, "seebeck_coefficient_with_scattering_by_density_of_states_microvolt_per_K": {"300 K": [-511, -314, -132, -32], "600 K": [-614, -418, -226, -80], "900 K": [-385, -466, -289, -120]}, "seebeck_coefficient_by_axis_microvolt_per_K": {"best conducting": {"300 K": [-586, -389, -205, -78], "600 K": [-699, -503, -309, -140], "900 K": [-409, -545, -363, -178]}, "second": {"300 K": [-587, -390, -206, -82], "600 K": [-693, -497, -302, -130], "900 K": [-469, -533, -352, -165]}, "third": {"300 K": [-582, -385, -203, -91], "600 K": [-698, -506, -313, -141], "900 K": [-267, -507, -359, -170]}}, "conductivity_over_relaxation_time_1e18_per_ohm_m_s": {"300 K": [0.051, 0.5, 4.9, 38], "600 K": [0.041, 0.41, 4.0, 34], "900 K": [0.11, 0.36, 3.4, 31]}, "conductivity_over_relaxation_time_by_axis_1e18_per_ohm_m_s": {"best conducting": {"300 K": [0.06, 0.6, 5.8, 44], "600 K": [0.048, 0.48, 4.7, 41], "900 K": [0.12, 0.43, 4.0, 37]}, "second": {"300 K": [0.059, 0.58, 5.7, 44], "600 K": [0.048, 0.48, 4.7, 39], "900 K": [0.11, 0.41, 3.9, 34]}, "third": {"300 K": [0.033, 0.33, 3.1, 26], "600 K": [0.027, 0.27, 2.7, 24], "900 K": [0.089, 0.25, 2.3, 21]}}, "undoped_seebeck_coefficient_microvolt_per_K": {"600 K": -397, "900 K": -278}, "undoped_seebeck_coefficient_with_scattering_by_density_of_states_microvolt_per_K": {"600 K": -466, "900 K": -297}, "undoped_seebeck_coefficient_by_axis_microvolt_per_K": {"best conducting": {"600 K": -181, "900 K": -172}, "second": {"600 K": -583, "900 K": -385}, "third": {"600 K": -462, "900 K": -292}}, "undoped_conductivity_over_relaxation_time_1e18_per_ohm_m_s": {"600 K": 0.0029, "900 K": 0.094}, "undoped_conductivity_over_relaxation_time_by_axis_1e18_per_ohm_m_s": {"best conducting": {"600 K": 0.0033, "900 K": 0.11}, "second": {"600 K": 0.003, "900 K": 0.096}, "third": {"600 K": 0.0025, "900 K": 0.08}}, "undoped_carriers_of_each_sign_per_cm3": {"600 K": 5.1e+16, "900 K": 1.9e+18}, "fermi_level_above_the_conduction_band_bottom_eV": {"300 K": [-0.11, -0.05, 0.02, 0.14], "600 K": [-0.29, -0.17, -0.04, 0.11], "900 K": [-0.42, -0.31, -0.13, 0.08]}, "conductivity_mass_in_electron_masses": {"300 K": [0.56, 0.56, 0.58, 0.74], "600 K": [0.69, 0.69, 0.7, 0.82], "900 K": [0.82, 0.82, 0.83, 0.92]}, "seebeck_mass_in_electron_masses": {"300 K": [2.0, 2.1, 2.2, 2.9], "600 K": [2.5, 2.5, 2.5, 2.7], "900 K": [2.5, 2.5, 2.5, 2.5]}, "highest_power_factor_over_relaxation_time_1e10_W_per_m_K2_s": {"300 K": 27, "600 K": 65, "900 K": 90}, "doping_at_that_power_factor_per_cm3": {"300 K": 7e+20, "600 K": 8e+20, "900 K": 1e+21}, "seebeck_coefficient_at_that_power_factor_microvolt_per_K": {"300 K": -98, "600 K": -152, "900 K": -171}, "with_a_coefficient_of_at_least_100_microvolt_per_K": {"highest_power_factor_over_relaxation_time_1e10_W_per_m_K2_s": {"300 K": 27}, "doping_at_that_power_factor_per_cm3": {"300 K": 6e+20}, "seebeck_coefficient_at_that_power_factor_microvolt_per_K": {"300 K": -102}}, "gap_of_these_bands_eV": 0.9}, "ground_state": {"method": "r²SCAN+rVV10", "program": "dft", "energy_above_hull_meV_per_atom": 0, "magnetic_order": "none"}, "notes_on_the_results": {"notes": ["The undoped crystal's own electrons and holes change the coefficient by 10 μV/K or more up to 10¹⁹ per cm³ at 900 K, and the second set's often at heavier doping and lower temperature too. Those values hang on the gap, and on giving electrons and holes the same relaxation time. r²SCAN usually makes a gap too narrow. HSE06 gives these bands a gap of 1.63 eV.", "The bands have a gap of 0.90 eV, against a gap of 0.91 eV without spin–orbit coupling.", "Within 0.3 eV of their bottom, the conduction bands have minima at a point near k = (0.35, 0.28, 0.32) (4 valleys), at a point near k = (0.72, 0, −0.45) (2 valleys) and at a point near k = (1, 0.41, 0) (2 valleys, 0.09 eV higher). Here k is in the reciprocal axes of the conventional cell. Valleys with a barrier of under 15 meV between them count as one.", "The undoped values hang on the gap, and the coefficient above all on the assumption that electrons and holes have the same relaxation time. At 600 K they hold only for a perfect crystal, since a real one's defects can outnumber so few carriers. At 300 K the gap is too wide for the sums to give them.", "The highest power factor is sought among the dopings of 10¹⁷ to 10²¹ per cm³ that give the coefficient the carriers' own sign, and leave the Fermi level within 0.5 eV of the gap. At 900 K it is still rising at one of those limits. At 300 K its coefficient is under 100 μV/K in size, so the carriers' own conduction of heat would leave a poor thermoelectric.", "The remaining notes are on the crystal's structure and ground state.", "In our tests on compounds of Rh, Ir, Pd, Pt or Au with oxygen or a halogen, so narrow a gap in r²SCAN+rVV10 was typically 45 to 65% narrower than HSE06's, which may itself be too wide."]}, "run_times": {"this_property": ["r²SCAN single point, 2 runs (6 atoms): 6 s (64 k-points) and 11 s (288 k-points) on 4 vCPUs (AMD EPYC).", "r²SCAN single point with band energies (6 atoms, 200 k-points, bands at 243 k-points): 8 s on 16 vCPUs (AMD EPYC).", "r²SCAN single point with band energies, 2 runs (6 atoms, 200 k-points): 9 s (bands at 25 k-points) and 11 s (bands at 41 k-points) on 4 vCPUs (AMD EPYC).", "r²SCAN+SOC single point with band energies, 3 runs (6 atoms, 135 k-points): from 13 s (bands at 85 k-points) to 31 s (bands at 298 k-points) on 16 vCPUs (AMD EPYC), summing to 72 s.", "BoltzTraP2, band interpolation and Boltzmann transport (6 atoms, 9 bands, 612 irreducible k-points): 8 s on 4 vCPUs (AMD EPYC).", "BoltzTraP2, band interpolation and search for valleys (6 atoms, 9 bands, 612 irreducible k-points): 5 s on 4 vCPUs (AMD EPYC).", "Together these used 25 vCPU-minutes."]}}